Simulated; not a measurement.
{"series": "A metal's adatom takes a ligand from the terrace and desorbs (the metal and its face: Ru on Ru(0001); the element that it takes: F; the atoms of that element that it already has: 2; its other ligands, which are O atoms: 1)", "what_changes": "the atoms of that element on the cell's terrace", "about": "These values are gathered from the members' own records, and the series may have further members that aren't given here. A pair of members is compared in the methods that have both. The methods disagree on it if two put it in opposite orders, each by more than any stated margin, and it's otherwise too close to tell if one is within that margin. Signs are counted likewise. A percentage is null where the mean size is within the margin. Agreement between methods doesn't show that they're right.", "quantities": [{"quantity": "the barrier to the ligand's uptake, from the lowest earlier minimum, in eV"}, {"quantity": "the reaction energy of the ligand's uptake, to the lowest adsorbed product found, in eV", "methods_and_checks": ["Plane-wave PAW DFT on slabs in the DFT code, with no zero-point terms. A learned potential proposed the structures, r²SCAN+rVV10 converged them, and any other method is a single point on those. This sort of step hasn't been checked against measurements. In a related check of 14 measured bonds of H, O, Cl and I atoms to metals, r²SCAN+rVV10 overbound by a mean 12% (28% in the four with a halogen), where RPBE erred by 5%. RPBE has no dispersion term, so can put a state that dispersion binds, as it does a large adsorbed molecule, far too high. The methods' agreement is therefore also counted without it."], "agreement": {"margin": 0.03, "all methods but RPBE": {"on_each_pair's_order": {"agree": 2, "disagree": 0, "too_close_to_tell": 1}}, "all methods": {"on_each_pair's_order": {"agree": 2, "disagree": 1}}, "rev-vdW-DF2 against r²SCAN+rVV10": {"on_each_pair's_order": {"agree": 2, "disagree": 0, "too_close_to_tell": 1}, "mean_difference": 0.133, "mean_absolute_difference_as_percent_of_the_mean_size": 56.3}, "RPBE against r²SCAN+rVV10": {"on_each_pair's_order": {"agree": 2, "disagree": 1}, "mean_difference": 0.157, "mean_absolute_difference_as_percent_of_the_mean_size": 71.8}}}, {"quantity": "the desorption energy of the lowest adsorbed product found, in eV", "methods_and_checks": ["Plane-wave PAW DFT on slabs in the DFT code, with no zero-point terms. A learned potential proposed the structures, r²SCAN+rVV10 converged them, and any other method is a single point on those. This sort of step hasn't been checked against measurements. In a related check of 14 measured bonds of H, O, Cl and I atoms to metals, r²SCAN+rVV10 overbound by a mean 12% (28% in the four with a halogen), where RPBE erred by 5%. RPBE has no dispersion term, so can put a state that dispersion binds, as it does a large adsorbed molecule, far too high. The methods' agreement is therefore also counted without it."], "agreement": {"margin": 0.03, "all methods but RPBE": {"on_each_pair's_order": {"agree": 3, "disagree": 0}}, "all methods": {"on_each_pair's_order": {"agree": 3, "disagree": 0}}, "rev-vdW-DF2 against r²SCAN+rVV10": {"on_each_pair's_order": {"agree": 3, "disagree": 0}, "mean_difference": -0.647, "mean_absolute_difference_as_percent_of_the_mean_size": 13.8}, "RPBE against r²SCAN+rVV10": {"on_each_pair's_order": {"agree": 3, "disagree": 0}, "mean_difference": -2.4, "mean_absolute_difference_as_percent_of_the_mean_size": 51.3}}}, {"quantity": "the reaction energy, to the product in the gas, in eV", "methods_and_checks": ["Plane-wave PAW DFT on slabs in the DFT code, with no zero-point terms. A learned potential proposed the structures, r²SCAN+rVV10 converged them, and any other method is a single point on those. This sort of step hasn't been checked against measurements. In a related check of 14 measured bonds of H, O, Cl and I atoms to metals, r²SCAN+rVV10 overbound by a mean 12% (28% in the four with a halogen), where RPBE erred by 5%. RPBE has no dispersion term, so can put a state that dispersion binds, as it does a large adsorbed molecule, far too high. The methods' agreement is therefore also counted without it."], "agreement": {"margin": 0.03, "all methods but RPBE": {"on_each_pair's_order": {"agree": 3, "disagree": 0}}, "all methods": {"on_each_pair's_order": {"agree": 3, "disagree": 0}}, "rev-vdW-DF2 against r²SCAN+rVV10": {"on_each_pair's_order": {"agree": 3, "disagree": 0}, "mean_difference": -0.513, "mean_absolute_difference_as_percent_of_the_mean_size": 11.1}, "RPBE against r²SCAN+rVV10": {"on_each_pair's_order": {"agree": 3, "disagree": 0}, "mean_difference": -2.24, "mean_absolute_difference_as_percent_of_the_mean_size": 48.6}}}]}